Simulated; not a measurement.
{"material": "amorphous SiO₂/largely crystalline HfO₂ with an oxide layer of 50% B and 50% Ba, at 10.9×10¹⁴ cations/cm²", "family": "thinner and thicker dipole layers between amorphous silica and largely crystalline hafnia", "design": {"dopant": "B", "codopant": "Ba", "share": 50, "cations": 12}, "added_cations_1e14_per_cm2": {"B": 5.44, "Ba": 5.44}, "method": "Learned potentials made this structure. NEP89 quenched the two films, and PET-MAD relaxed them, and then, with every mass set to 25 u, melted the middle of the stack at 5000 K, held it at 3200 K for 4.5 ps, cooled it to 1400 K in 9 ps and then to 100 K, and relaxed it. r²SCAN at 500 eV (PAW, Γ point, dipole correction) then relaxed it for up to 12 steps, towards 0.12 eV/Å. Atoms tagged 0 stayed where the potentials put them, and those tagged 2 moved as one body. The undoped stacks' and crystalline oxides' values were calculated beforehand in the DFT code, with the same PAW files. A threshold shift is the vacuum step of a blank, which is the same stack with a layer of HfO₂, less this stack's. The blank's layer has as many cations as this one. What HSE06 adds to the blank is taken from a blank with eight. No cell was tested for whether bonds still join the silica to the hafnia.", "check_against_measurements": "At this dose the method failed its check. With La, Al and Y, mean shifts from the blank were 0.37 V off, where predicting no shift gives 0.29, though the three came out in the measured order. From the stack with no layer, which wasn't the check's zero, they were 0.20 V off. The measured values were interpolated or scaled from other doses, and the other elements and quantities are unchecked at this one. No measured shift was compared for B. No measured shift was compared for Ba.", "limits": "There is no silicon channel, gate metal or fixed charge, and the layer was put at the interface by hand. The potentials have no explicit long-range electrostatics. PET-MAD's energies favour large dipoles more than r²SCAN's do, so it probably exaggerates differences between layers. The slab's free faces can set its gap. The melt's height is fixed by an assumed volume for each oxide, which the added thickness mostly repeats.", "note": "This is one small glass. Its step scatters from glass to glass by 0.6 to 1.2 V, depending on the layer, so only the mean of many is a prediction. A state's shares are as the DFT code divides it among the atoms, and another division would give other shares.", "zero_of_the_shifts": "The blank only adds HfO₂ to HfO₂, which should shift nothing, yet its vacuum step lies 0.41 ± 0.05 V from that of the stack with no layer, for an unknown cause. So the zero of these shifts is unsure by about that much, and those from the blank were mostly more negative than the measured ones.", "threshold_shift_of_all_cells_V": {"mean": -1.171, "standard_error": 0.091, "cells": 126, "mean_from_the_stack_with_no_layer": -0.758}, "r2SCAN": {"vacuum_step_hafnia_less_silica_eV": -0.504, "slab_gap_eV": 4.035, "highest_filled_state_shares": {"O": 0.95, "Si": 0.0, "Hf": 0.04, "B": 0.01, "Ba": 0.0}, "lowest_empty_state_shares": {"O": 0.61, "Si": 0.07, "Hf": 0.05, "B": 0.03, "Ba": 0.23}, "threshold_shift_V": -1.37, "largest_force_left_eV_per_angstrom": 0.098, "dopants": {"B": {"effective_coordination_number": 2.95, "oxygen_bond_angstrom": 1.373, "share_of_its_oxygens_on_Si": 0.19, "share_of_its_oxygens_on_Hf": 0.56}, "Ba": {"effective_coordination_number": 5.4, "oxygen_bond_angstrom": 2.674, "share_of_its_oxygens_on_Si": 0.39, "share_of_its_oxygens_on_Hf": 0.61}}, "Si_O_Si_bridges": 43, "oxygens_on_one_Si": 10, "O_O_bonds": 0}, "structure_from_the_learned_potentials": {"cell_angstrom": [10.5, 10.5, 30.0], "elements": "O O O O Si O O Si O Si O Si O O O O O Si Si O O Si Si Si O Si O O O Si O O O Si Si O O O Si O Si O O Si O Si O O Si O O O O O Si O O O O O O Si O Si Si O O O Si O O Si O O Hf O O O O O Hf O Hf Hf O O O Hf Hf O Hf Hf O O Hf Hf O O O O O O O O O Hf O O Hf Hf O O O O O O O Hf O O O Hf Hf Hf O Hf Hf O O O Hf O O O Hf O O O Hf O Hf O Hf O B O O B O B O O O Ba O O B B Ba Ba B O O Ba O Ba O O Ba O O", "tags": "111010101100111010101010011111110101000001110000000000011001110011110001112212122212112122222111111122121221212212112121112111222212211221112122111111111111111111111111111", "positions_angstrom": [[2.418, 5.875, 11.333], [7.664, 8.302, 9.451], [10.412, 0.355, 11.538], [5.884, 2.443, 5.34], [10.001, 1.685, 10.652], [0.564, 1.267, 5.255], [5.943, 3.61, 13.109], [8.22, 1.629, 8.14], [8.77, 5.996, 9.229], [3.753, 5.521, 10.382], [4.979, 0.571, 7.105], [3.121, 4.092, 7.523], [6.443, 9.103, 11.871], [0.346, 9.378, 9.493], [1.008, 8.162, 11.708], [8.508, 2.124, 5.1], [9.022, 8.819, 11.548], [9.2, 8.319, 5.717], [1.447, 8.407, 8.794], [8.0, 7.351, 5.111], [5.489, 0.788, 9.728], [5.835, 0.018, 8.358], [7.516, 8.301, 11.077], [1.862, 1.843, 8.617], [3.276, 1.653, 5.471], [4.292, 7.961, 8.829], [8.623, 1.755, 9.749], [3.298, 4.838, 8.987], [10.236, 5.899, 11.421], [1.075, 6.684, 10.939], [8.178, 4.287, 11.305], [1.075, 6.917, 9.359], [7.012, 6.582, 7.388], [8.685, 5.731, 10.826], [3.934, 6.487, 6.01], [2.951, 8.783, 9.231], [9.583, 1.3, 7.337], [5.411, 6.386, 5.315], [4.66, 1.943, 6.29], [0.157, 7.94, 5.068], [6.974, 6.236, 5.787], [0.085, 9.433, 17.411], [3.155, 1.838, 9.544], [8.826, 3.506, 12.573], [1.915, 0.639, 7.526], [9.534, 1.0, 5.733], [1.792, 3.168, 7.655], [2.84, 7.321, 5.15], [8.152, 7.243, 8.348], [7.395, 0.229, 7.952], [2.162, 9.77, 5.264], [4.149, 7.168, 7.451], [7.429, 4.682, 5.468], [3.195, 5.057, 6.235], [1.643, 8.293, 5.648], [9.324, 4.298, 13.862], [4.552, 6.886, 10.018], [9.048, 9.944, 5.466], [7.467, 2.858, 7.382], [7.629, 6.726, 11.518], [4.709, 4.704, 11.38], [4.16, 1.148, 10.624], [4.41, 3.12, 7.379], [1.981, 0.748, 5.88], [10.467, 9.598, 15.778], [0.623, 1.953, 9.585], [5.475, 8.978, 8.552], [10.103, 2.753, 11.874], [7.337, 3.072, 5.774], [9.196, 7.953, 7.32], [1.437, 8.235, 7.244], [10.475, 9.307, 11.078], [9.355, 0.336, 15.742], [8.539, 6.206, 19.988], [2.231, 0.545, 24.504], [0.478, 6.944, 24.928], [1.947, 3.735, 18.882], [2.234, 9.792, 22.92], [0.53, 3.151, 21.166], [5.732, 9.799, 22.916], [9.23, 0.546, 24.502], [5.731, 7.272, 23.117], [7.198, 7.509, 19.505], [5.731, 0.549, 24.501], [7.53, 3.655, 21.291], [6.594, 0.752, 18.944], [5.731, 2.022, 23.111], [1.954, 0.087, 17.603], [7.482, 8.386, 23.4], [7.482, 4.504, 24.873], [5.731, 5.799, 24.505], [0.483, 3.132, 23.402], [3.982, 4.503, 24.877], [0.544, 5.755, 20.893], [4.025, 7.61, 19.467], [8.409, 0.141, 17.681], [9.508, 3.814, 18.99], [6.025, 1.483, 14.278], [7.87, 2.231, 13.019], [5.525, 7.839, 15.804], [0.481, 4.502, 24.874], [9.232, 7.267, 23.108], [7.443, 8.622, 21.281], [7.484, 6.946, 24.927], [5.605, 8.843, 19.356], [7.482, 3.136, 23.4], [2.231, 7.265, 23.114], [3.844, 3.31, 16.874], [3.98, 8.384, 23.404], [9.345, 4.602, 20.781], [7.482, 9.754, 24.875], [0.48, 9.751, 24.871], [7.564, 0.736, 21.361], [2.231, 2.015, 23.113], [3.714, 8.381, 21.28], [1.718, 0.853, 19.509], [3.979, 6.944, 24.932], [5.771, 4.246, 20.62], [9.232, 2.018, 23.113], [9.469, 0.884, 19.312], [3.974, 3.644, 21.215], [2.405, 10.002, 20.826], [3.981, 3.135, 23.402], [2.105, 4.538, 20.754], [6.105, 3.169, 18.922], [9.042, 10.032, 20.821], [2.231, 5.795, 24.506], [5.731, 4.55, 22.918], [3.98, 1.695, 24.928], [3.982, 9.753, 24.877], [2.933, 5.027, 17.462], [7.48, 1.696, 24.926], [9.229, 9.795, 22.917], [0.448, 9.139, 21.121], [5.906, 10.338, 20.798], [9.232, 4.544, 22.916], [0.481, 1.693, 24.932], [3.927, 7.076, 17.444], [0.375, 2.408, 19.059], [2.931, 2.26, 14.934], [9.231, 5.798, 24.5], [7.552, 2.031, 17.334], [0.482, 8.381, 23.399], [2.233, 4.544, 22.921], [4.634, 6.86, 16.282], [8.52, 9.035, 19.049], [4.1, 0.564, 20.95], [6.542, 2.364, 13.443], [7.204, 9.353, 16.567], [5.1, 3.562, 12.002], [9.925, 8.38, 14.91], [1.484, 10.101, 15.449], [3.568, 0.93, 16.821], [0.519, 6.274, 14.301], [3.483, 0.081, 11.55], [1.346, 5.552, 16.582], [6.611, 8.135, 16.666], [6.719, 2.025, 18.458], [3.844, 10.49, 13.946], [0.453, 2.27, 14.805], [3.424, 2.179, 16.19], [4.717, 2.336, 11.615], [0.817, 1.721, 17.239], [7.686, 9.868, 13.923], [5.605, 6.154, 19.979], [6.29, 3.926, 16.009], [2.866, 5.938, 19.434], [7.038, 7.137, 17.492], [0.246, 7.195, 18.775], [4.379, 5.661, 15.743], [2.573, 8.999, 18.947]]}, "structure_after_r2SCAN": {"cell_angstrom": [10.5, 10.5, 30.0], "elements": "O O O O Si O O Si O Si O Si O O O O O Si Si O O Si Si Si O Si O O O Si O O O Si Si O O O Si O Si O O Si O Si O O Si O O O O O Si O O O O O O Si O Si Si O O O Si O O Si O O Hf O O O O O Hf O Hf Hf O O O Hf Hf O Hf Hf O O Hf Hf O O O O O O O O O Hf O O Hf Hf O O O O O O O Hf O O O Hf Hf Hf O Hf Hf O O O Hf O O O Hf O O O Hf O Hf O Hf O B O O B O B O O O Ba O O B B Ba Ba B O O Ba O Ba O O Ba O O", "tags": "111010101100111010101010011111110101000001110000000000011001110011110001112212122212112122222111111122121221212212112121112111222212211221112122111111111111111111111111111", "positions_angstrom": [[2.399, 5.871, 11.303], [7.638, 8.278, 9.448], [10.418, 0.342, 11.532], [5.884, 2.443, 5.34], [9.992, 1.67, 10.648], [0.564, 1.267, 5.255], [5.873, 3.652, 13.122], [8.22, 1.629, 8.14], [8.786, 5.994, 9.2], [3.736, 5.535, 10.368], [4.979, 0.571, 7.105], [3.121, 4.092, 7.523], [6.369, 9.035, 11.828], [0.32, 9.361, 9.484], [0.939, 8.124, 11.7], [8.508, 2.124, 5.1], [8.972, 8.842, 11.524], [9.2, 8.319, 5.717], [1.43, 8.392, 8.796], [8.0, 7.351, 5.111], [5.489, 0.78, 9.726], [5.835, 0.018, 8.358], [7.481, 8.262, 11.071], [1.862, 1.843, 8.617], [3.276, 1.653, 5.471], [4.281, 7.965, 8.83], [8.625, 1.733, 9.741], [3.288, 4.852, 8.972], [10.221, 5.828, 11.396], [1.046, 6.653, 10.924], [8.106, 4.243, 11.166], [1.042, 6.904, 9.347], [7.012, 6.582, 7.388], [8.674, 5.691, 10.782], [3.934, 6.487, 6.01], [2.93, 8.765, 9.242], [9.583, 1.3, 7.337], [5.411, 6.386, 5.315], [4.66, 1.943, 6.29], [0.157, 7.94, 5.068], [6.974, 6.236, 5.787], [0.065, 9.587, 17.242], [3.168, 1.855, 9.523], [8.641, 3.45, 12.48], [1.915, 0.639, 7.526], [9.534, 1.0, 5.733], [1.792, 3.168, 7.655], [2.84, 7.321, 5.15], [8.152, 7.243, 8.348], [7.395, 0.229, 7.952], [2.162, 9.77, 5.264], [4.149, 7.168, 7.451], [7.429, 4.682, 5.468], [3.195, 5.057, 6.235], [1.643, 8.293, 5.648], [9.022, 4.271, 13.789], [4.552, 6.89, 10.009], [9.048, 9.944, 5.466], [7.467, 2.858, 7.382], [7.661, 6.696, 11.519], [4.687, 4.719, 11.358], [4.162, 1.163, 10.616], [4.41, 3.12, 7.379], [1.981, 0.748, 5.88], [10.397, 9.768, 15.626], [0.636, 1.968, 9.608], [5.458, 8.983, 8.54], [9.996, 2.734, 11.877], [7.337, 3.072, 5.774], [9.196, 7.953, 7.32], [1.437, 8.235, 7.244], [10.436, 9.292, 11.066], [9.286, 0.507, 15.6], [8.493, 6.393, 19.762], [2.155, 0.727, 24.309], [0.403, 7.126, 24.734], [1.89, 3.903, 18.693], [2.159, 9.974, 22.725], [0.448, 3.32, 20.965], [5.656, 9.981, 22.722], [9.154, 0.728, 24.307], [5.656, 7.454, 22.922], [7.133, 7.68, 19.294], [5.655, 0.731, 24.306], [7.451, 3.848, 21.093], [6.477, 0.932, 18.753], [5.655, 2.204, 22.916], [1.886, 0.269, 17.447], [7.406, 8.568, 23.205], [7.406, 4.686, 24.679], [5.655, 5.981, 24.31], [0.407, 3.314, 23.207], [3.907, 4.685, 24.682], [0.474, 5.915, 20.72], [3.949, 7.791, 19.277], [8.292, 0.339, 17.508], [9.438, 3.998, 18.786], [5.941, 1.528, 14.293], [7.679, 2.159, 12.811], [5.365, 8.093, 15.65], [0.405, 4.684, 24.679], [9.156, 7.449, 22.913], [7.368, 8.781, 21.073], [7.408, 7.128, 24.732], [5.532, 9.005, 19.136], [7.406, 3.318, 23.205], [2.155, 7.447, 22.919], [3.786, 3.471, 16.654], [3.904, 8.566, 23.209], [9.263, 4.78, 20.581], [7.406, 9.936, 24.68], [0.404, 9.933, 24.676], [7.479, 0.888, 21.147], [2.156, 2.197, 22.918], [3.663, 8.571, 21.086], [1.632, 1.036, 19.342], [3.903, 7.126, 24.737], [5.688, 4.438, 20.444], [9.157, 2.2, 22.918], [9.394, 1.057, 19.112], [3.901, 3.828, 21.032], [2.341, 10.194, 20.648], [3.905, 3.317, 23.207], [2.036, 4.704, 20.568], [6.0, 3.357, 18.748], [8.969, 10.203, 20.624], [2.155, 5.977, 24.311], [5.655, 4.732, 22.724], [3.905, 1.877, 24.733], [3.907, 9.935, 24.682], [2.871, 5.178, 17.276], [7.404, 1.878, 24.731], [9.153, 9.977, 22.722], [0.376, 9.302, 20.924], [5.817, 10.492, 20.602], [9.156, 4.726, 22.721], [0.405, 1.875, 24.737], [3.763, 7.282, 17.25], [0.306, 2.592, 18.866], [2.951, 2.338, 14.723], [9.155, 5.98, 24.305], [7.451, 2.228, 17.164], [0.406, 8.563, 23.204], [2.158, 4.726, 22.726], [4.516, 7.068, 16.115], [8.445, 9.212, 18.843], [4.026, 0.751, 20.767], [6.42, 2.366, 13.41], [7.104, 9.532, 16.403], [5.071, 3.588, 11.99], [9.819, 8.558, 14.763], [1.396, 10.284, 15.25], [3.518, 1.078, 16.666], [0.145, 6.318, 14.256], [3.443, 0.125, 11.542], [1.277, 5.648, 16.394], [6.483, 8.328, 16.485], [6.607, 2.212, 18.278], [3.816, 10.455, 13.974], [0.492, 2.366, 14.599], [3.411, 2.313, 15.994], [4.759, 2.353, 11.574], [0.761, 1.896, 17.053], [7.622, 9.996, 13.806], [5.54, 6.33, 19.773], [6.305, 4.184, 15.888], [2.805, 6.105, 19.266], [6.908, 7.292, 17.267], [0.235, 7.411, 18.678], [4.342, 5.849, 15.597], [2.504, 9.19, 18.776]]}, "run_times": ["melt and quench of 2 cells with the learned potential PET-MAD, 64 runs (171 atoms): 2,115 to 7,243 s each on 4 vCPUs (AMD EPYC, Intel Xeon).", "r²SCAN relaxation, 126 runs (171 atoms): 145 to 894 s each on 16 vCPUs (AMD EPYC, Intel Xeon).", "HSE06 single point, 4 runs (171 atoms): 556 to 896 s each on 16 vCPUs (AMD EPYC, Intel Xeon)."]}